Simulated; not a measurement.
{"formula": "GeSb2Te4", "space_group": "R3m", "property": "point defect", "of": {"defect": "Sb on Ge's site"}, "method": {"name": "HSE06 supercell at one k-point, with the atoms held where r²SCAN+rVV10 left them after a search in PBEsol, and corrected for its size", "program": "VASP 6.6.1, with our DFT code for the band gap and the permittivities, and pydefect 0.10.1 for the correction", "known_error": "This sort of defect wasn't checked systematically, but donors' levels deeper than 0.1 eV were 0.3 eV from measured ones on average, and anion vacancies' 0.5 eV."}, "notes": ["Only the nearest neighbours are listed, so longer bonds may be left out.", "A shallow level's depth isn't the hybrid's own, since the model takes its mass and permittivity from the study in r²SCAN.", "The remaining notes are on the crystal's structure and ground state.", "Without spin–orbit coupling, a narrow gap in r²SCAN+rVV10 of a compound of Sb, Te, Hg or Tl can be too wide as well as too narrow.", "With spin–orbit coupling a gap in r²SCAN+rVV10 is usually too narrow, so it needn't be nearer the real one than the gap without."], "caution": "Some of these results are doubtful; see the notes after them.", "structure": {"cell": {"a": 4.223, "c": 42.779}, "sites": [["Ge", "3a", 0, 0, 0], ["Sb", "3a", 0, 0, 0.2422], ["Sb", "3a", 0, 0, 0.4816], ["Te", "3a", 0, 0, 0.1081], ["Te", "3a", 0, 0, 0.3663], ["Te", "3a", 0, 0, 0.6164], ["Te", "3a", 0, 0, 0.8624]], "relaxed_in": "r²SCAN+rVV10", "starting_structure": "a calculated one from the Materials Project"}, "values": {"host_band_gap_eV": 0.4, "stable_charges": [1, 0], "transition_levels": [{"charges": "+1/0", "above_valence_band_eV": 0.4, "below_conduction_band_eV": 0.0, "kind": "shallow donor"}]}, "ground_state": {"method": "r²SCAN+rVV10", "program": "our DFT code", "energy_above_hull_meV_per_atom": 17, "magnetic_order": "none"}, "notes_on_the_results": {"notes": ["Charges from +1 to −1 were calculated, in a supercell of 49 atoms whose images lie 11.2 Å apart. There, at one mean-value k-point, away from Γ, VASP relaxed ten defect structures with PBEsol, and then, with r²SCAN+rVV10, the best at each charge that the defect held. A relaxation stops, often at its first step in the second functional, once it is predicted to gain under 4 meV more in the first or 8 meV in the second, and that gain is counted. One that runs out of steps may have up to 50 meV left. The size correction (after Kumagai and Oba) uses a static permittivity of 23 to 141 by axis, from our DFT code's perturbation theory with r²SCAN. That functional gives this crystal a direct gap of only 0.33 eV, so the permittivity is a rough one, from a coarse k-mesh that avoids the points of high symmetry.", "VASP then ran HSE06 on two of the defect's structures and on the perfect cell, with the atoms held. Those are the states that were stable in r²SCAN or might become so, and the hybrid hasn't tested any other charge. The valence-band top is the perfect cell's highest level, moved by r²SCAN's step from its k-point to the true top, and the gap of 0.4 eV is HSE06's by our DFT code. Spin–orbit coupling is left out, and may narrow that gap by up to a few tenths of an eV.", "As the Fermi level rises through the gap, the defect's charge goes from +1 to 0. (+1/0) is shallow: no deeper state of its electron was found, and a hydrogen-like model with a calculated band mass of 0.32 free-electron masses binds it by under 0.01 eV. No negative state was found to be stable in the gap.", "Counting from the valence-band top, the study from r²SCAN+rVV10's energies, in the same gap, has (+1/0) shallow, under 0.01 eV from the conduction-band bottom by a hydrogen-like model.", "At a charge of +1, it has 6 Te at 2.88 to 3.40 Å, where Ge had 6 Te at 2.82 to 3.25 Å.", "In HSE06 some of the charge is in a band at a charge of 0, so that state is left out.", "At a charge of −1 the extra electrons spread widely from each of the search's usual starting structures that settled in PBEsol, whose conduction band lies too low. So four distorted starting structures were relaxed again at a k-point where that band lies 0.06 eV higher. None gave a settled structure with those electrons localised in the gap. A DX centre isn't ruled out.", "These further numbers aren't settled. A state at a charge of 0 isn't counted, since some of the charge is in a band. If it is counted, then by HSE06's own states, at +1 and 0, (+1/0) lies 0.22 eV inside the conduction band. The energy of so spread an electron depends on the cell. At its one k-point, the perfect crystal's lowest empty level lies 0.31 eV above the conduction-band bottom, and the electron gains up to 0.08 eV by exchange with itself.", "The remaining notes are on the crystal's structure and ground state.", "The crystal's relaxation moved far from the starting structure.", "Another structure of this formula, one from Alexandria in space group R-3m, lies 9 meV per atom below the crystal."]}, "run_times": {"this_property": ["Our DFT code, r²SCAN single point, 2 runs (7 atoms): 5 s (49 k-points) and 11 s (196 k-points) on 4 vCPUs (AMD EPYC).", "Our DFT code, r²SCAN single point with band energies, 7 runs (7 atoms): from 9 s (100 k-points, bands at 4 k-points) to 18 s (121 k-points, bands at 88 k-points) on 4 vCPUs (AMD EPYC), summing to 84 s.", "Our DFT code, HSE06 single point with band energies, 2 runs (7 atoms, 100 k-points): 30 min (bands at 3 k-points) and 34 min (bands at 5 k-points) on 16 vCPUs (AMD EPYC).", "Our DFT code, r²SCAN DFPT permittivity and Born charges with their ground state (7 atoms, 49 k-points): 7.0 min on 4 vCPUs (AMD EPYC).", "Our DFT code, r²SCAN DFPT Γ-point phonons with their ground state (7 atoms, 49 k-points): 7.3 min on 16 vCPUs (AMD EPYC).", "pydefect, finite-size charge corrections, 10 runs: 2 to 3 s each on 4 vCPUs (AMD EPYC), summing to 23 s.", "Its runs, timed or not, include those on the perfect crystal, and the semilocal search for the defect's structures."]}}